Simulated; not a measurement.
{"formula": "LiC3O3N3H3Cl", "space_group": "R3m", "property": "phonon spectrum", "method": {"name": "harmonic phonons by finite displacements in r²SCAN+rVV10", "program": "Our DFT code for the forces and phonopy 4.13 for the interpolation, with our own scripts for the force constants and sums", "known_error": "In our tests of r²SCAN, 11 of 136 crystals with a measured structure had an imaginary mode, and in 7 crystals whose lowest mode was at 20i to 73i cm⁻¹, VASP's lay within 9 cm⁻¹ of it."}, "notes": ["The force constants are from frozen waves at 4 distinct wavevectors, on a superlattice that is at least 10 Å across.", "The LO–TO splitting is from Born charges and ε∞ found by perturbation theory in our DFT code with r²SCAN.", "The zone's boundary is listed only where a wave doubles the cell.", "The dispersion's lines are in the reciprocal axes of the conventional cell, and run from Γ up to the wave that doubles the primitive cell. A point with * is interpolated, which is least sure for the lowest branches, and can make a real mode imaginary. At ζ = 0 the longitudinal modes have their shift for that direction.", "A negative frequency is an imaginary one.", "Wavevectors q are in the reciprocal axes of the conventional cell.", "The remaining notes are on the crystal's structure and ground state.", "The gap in r²SCAN+rVV10 is typically 20 to 30% too narrow, by our tests."], "caution": "Some of these results are doubtful; see the notes after them.", "values": {"has_imaginary_modes": true, "most_imaginary_frequency_cm-1": -30, "most_imaginary_at": "q = (0, 0, 3/2)", "highest_frequency_cm-1": 3223, "optical_frequencies_at_gamma_cm-1": [32, 117, 117, 146, 172, 172, 199, 199, 213, 360, 369, 369, 418, 418, 564, 564, 641, 723, 740, 740, 759, 835, 838, 838, 1009, 1079, 1079, 1251, 1428, 1428, 1431, 1500, 1500, 1730, 1730, 1779, 3103, 3103, 3201], "frequencies_at_zone_boundary_cm-1": {"q = (0, 0, 3/2)": [-30, -30, 41, 77, 77, 86, 153, 166, 166, 183, 225, 225, 364, 373, 373, 417, 417, 565, 565, 641, 723, 745, 745, 758, 816, 816, 861, 1013, 1076, 1076, 1250, 1428, 1438, 1438, 1505, 1505, 1742, 1742, 1804, 3103, 3103, 3223], "q = (0, 1/2, 1)": [24, 61, 75, 83, 97, 115, 148, 168, 172, 194, 218, 222, 357, 368, 385, 417, 419, 560, 563, 642, 730, 737, 746, 760, 814, 830, 861, 1005, 1076, 1078, 1251, 1434, 1436, 1437, 1499, 1506, 1737, 1759, 1793, 3105, 3139, 3202], "q = (1/2, 0, 1/2)": [46, 68, 79, 81, 117, 119, 145, 163, 167, 202, 211, 218, 360, 367, 392, 412, 426, 564, 567, 642, 731, 737, 744, 760, 820, 839, 853, 1005, 1077, 1080, 1251, 1424, 1438, 1442, 1495, 1509, 1731, 1772, 1782, 3102, 3157, 3195]}, "dispersion_cm-1": {"(ζ, 0, 0)": {"ζ = 0": [0, 0, 0, 32, 117, 117, 146, 172, 184, 199, 200, 213, 360, 369, 399, 418, 418, 564, 593, 641, 723, 740, 740, 759, 835, 838, 839, 1009, 1079, 1081, 1251, 1428, 1431, 1445, 1500, 1511, 1730, 1779, 1786, 3103, 3172, 3201], "ζ = 1/4*": [-14, 37, 58, 75, 112, 114, 149, 171, 179, 199, 202, 214, 360, 369, 393, 415, 424, 563, 580, 641, 728, 739, 740, 759, 824, 838, 850, 1006, 1078, 1080, 1251, 1427, 1434, 1444, 1499, 1511, 1730, 1776, 1788, 3102, 3169, 3200], "ζ = 3/4*": [49, 51, 72, 81, 95, 96, 142, 163, 165, 203, 215, 221, 362, 371, 381, 414, 417, 565, 566, 643, 727, 740, 744, 761, 817, 829, 862, 1009, 1077, 1077, 1251, 1428, 1436, 1439, 1500, 1506, 1737, 1748, 1800, 3104, 3122, 3213], "ζ = 3/2": [24, 61, 75, 83, 97, 115, 148, 168, 172, 194, 218, 222, 357, 368, 385, 417, 419, 560, 563, 642, 730, 737, 746, 760, 814, 830, 861, 1005, 1076, 1078, 1251, 1434, 1436, 1437, 1499, 1506, 1737, 1759, 1793, 3105, 3139, 3202]}, "(ζ, ζ, 0)": {"ζ = 0": [0, 0, 0, 32, 117, 117, 146, 172, 184, 199, 200, 213, 360, 369, 399, 418, 418, 564, 593, 641, 723, 740, 740, 759, 835, 838, 839, 1009, 1079, 1081, 1251, 1428, 1431, 1445, 1500, 1511, 1730, 1779, 1786, 3103, 3172, 3201], "ζ = 1/6*": [-16, 52, 59, 82, 110, 115, 150, 171, 177, 198, 204, 215, 359, 370, 393, 409, 429, 563, 577, 641, 729, 739, 741, 759, 822, 838, 851, 1005, 1078, 1080, 1251, 1427, 1435, 1444, 1498, 1511, 1731, 1775, 1788, 3102, 3169, 3199], "ζ = 1/3*": [27, 76, 89, 93, 106, 109, 149, 160, 172, 195, 213, 220, 357, 372, 390, 396, 436, 556, 568, 641, 732, 738, 744, 760, 815, 834, 858, 1003, 1077, 1078, 1251, 1430, 1437, 1441, 1497, 1509, 1734, 1766, 1791, 3103, 3153, 3200], "ζ = 1/2": [24, 61, 75, 83, 97, 115, 148, 168, 172, 194, 218, 222, 357, 368, 385, 417, 419, 560, 563, 642, 730, 737, 746, 760, 814, 830, 861, 1005, 1076, 1078, 1251, 1434, 1436, 1437, 1499, 1506, 1737, 1759, 1793, 3105, 3139, 3202]}, "(0, 0, ζ)": {"ζ = 0": [0, 0, 0, 32, 117, 117, 147, 172, 172, 199, 199, 215, 369, 369, 403, 418, 418, 564, 564, 641, 723, 740, 740, 769, 838, 838, 865, 1009, 1079, 1079, 1251, 1428, 1428, 1431, 1500, 1500, 1730, 1730, 1779, 3103, 3103, 3201], "ζ = 3/4*": [42, 42, 54, 84, 98, 98, 119, 162, 162, 214, 214, 216, 371, 371, 381, 418, 418, 567, 567, 645, 722, 741, 741, 764, 828, 828, 866, 1013, 1078, 1078, 1250, 1429, 1432, 1432, 1502, 1502, 1735, 1735, 1797, 3106, 3106, 3212], "ζ = 3/2": [-30, -30, 41, 77, 77, 86, 153, 166, 166, 183, 225, 225, 364, 373, 373, 417, 417, 565, 565, 641, 723, 745, 745, 758, 816, 816, 861, 1013, 1076, 1076, 1250, 1428, 1438, 1438, 1505, 1505, 1742, 1742, 1804, 3103, 3103, 3223]}}, "density_of_states": {"bin_width_cm-1": 200, "percent_of_modes": [23, 13, 9, 12, 7, 7, 2, 12, 7, 0, 0, 0, 0, 0, 0, 6, 2], "percent_imaginary": 0.2}, "mean_frequency_cm-1": null, "zero_point_energy_meV_per_atom": null, "vibrational_entropy_J_per_K_mol_atoms": null, "isochoric_heat_capacity_J_per_K_mol_atoms": null}, "structure": {"cell": {"a": 7.701, "c": 9.199}, "sites": [["Li", "3a", 0, 0, 0], ["C", "9b", 0.105, 0.895, 0.6066], ["O", "9b", 0.1966, 0.8034, 0.606], ["N", "9b", 0.2333, 0.7667, 0.2733], ["H", "9b", 0.1559, 0.8441, 0.2709], ["Cl", "3a", 0, 0, 0.2577]], "relaxed_in": "r²SCAN+rVV10", "starting_structure": "a measured one from the Crystallography Open Database"}, "ground_state": {"method": "r²SCAN+rVV10", "program": "our DFT code", "energy_above_hull_meV_per_atom": 0, "magnetic_order": "none"}, "notes_on_the_results": {"notes": ["There are imaginary modes at 1 of the 4 wavevectors that were calculated. The lowest calculated mode is 30i cm⁻¹ at q = (0, 0, 3/2). It has 36% of its kinetic energy on O, 25% on N, 19% on C and 16% on Cl. So the crystal would distort at 0 K, unless zero-point motion prevents it. Heat can make such a structure stable, which harmonic phonons can't show.", "The optical frequencies at Γ are without the shift of the longitudinal modes, which takes none above the highest.", "The sums over the modes don't count as values, since they need every mode to be real. With every imaginary mode, which is 0.2% of all, taken as a real one of the same size, the sums over the zone give a mean frequency of 886 cm⁻¹, a zero-point energy of 164.8 meV per atom, and at 298 K an entropy of 14.1 and a heat capacity of 11.9 J/(K·mol of atoms). The lowest gap in the spectrum runs from 225 to 357 cm⁻¹."]}, "run_times": {"this_property": ["Our DFT code, r²SCAN+rVV10 single point (14 atoms, 128 k-points): 15 s on 4 vCPUs (AMD EPYC).", "Our DFT code, r²SCAN+rVV10 single point, 78 runs: from 5 s (14 atoms, 128 k-points) to 13 s (28 atoms, 64 k-points) on 16 vCPUs (AMD EPYC), summing to 12 min.", "Our DFT code, r²SCAN DFPT permittivity and Born charges with their ground state (14 atoms, 54 k-points, further k-points of its own for the field's response): 9 s on 16 vCPUs (AMD EPYC).", "phonopy, phonon spectrum and thermal properties from given force constants (14 atoms): 2 s on 4 vCPUs (AMD EPYC).", "phonopy, phonon density of states from given force constants (14 atoms): 1 s on 4 vCPUs (AMD EPYC).", "phonopy, phonon dispersion from given force constants (14 atoms): 1 s on 4 vCPUs (AMD EPYC).", "Together these used 3.2 vCPU-hours."]}}